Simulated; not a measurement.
{"formula": "SrGdCuSe2S", "space_group": "Cmcm", "property": "orbital make-up of the electronic states", "method": {"name": "r²SCAN, with Löwdin's projections of the states", "program": "our DFT code", "known_error": "In our tests on 61 crystals, our DFT code and VASP agreed within 0.05 eV on a centre and 1 point on a share nine times in ten, but another choice of orbitals often changes a share by 10 to 60% of itself, and typically moves a centre by 0.1 eV, or by 0.3 for an early metal's d and 0.7 for a metal's p."}, "notes": ["Our DFT code projects the states on free atoms' orbitals, made orthogonal by Löwdin's method, and our own script averages over energy, so counts and shares are approximate.", "A shell's centre is the mean energy of the middle 80% of its filled states, over all its element's atoms, and its marks are the means around their 10% and 90% points. Its count includes its share of the bonds, so a formally empty shell has one too.", "r²SCAN puts Gd's filled 4f states about 3 eV too high, and its empty ones too low.", "Energies are from the valence-band top, and states are counted down to −12 eV, or −17 for Gd 5d, Se 4p and S 3p. A shell may have gaps between its marks, so its centre is a mean and needn't be a level. Weight in a distant band can pull a mark far out, and the centre too.", "The shares of the highest filled and the lowest empty state are means over any states that are degenerate with them. Those within 0.3 eV can differ, since a flatter band nearby can outweigh that state.", "The rest of the states lies in shells that aren't named, such as most elements' outer s, or in no orbital, as between the atoms. Most metals' empty p shells aren't projected on, so their neighbours' counts and shares take in part of that weight.", "The empty d shell of Sr is projected on for the shares, and not for the counts.", "The d shells of Sr and Gd are wide enough to take in part of the neighbours' states, so their weight in the filled states can be too high.", "These states are calculated without spin–orbit coupling, which would split Gd 4f and Se 4p.", "The remaining notes are on the crystal's structure and ground state.", "The gap in r²SCAN is typically 20 to 30% too narrow, by our tests.", "r²SCAN can choose the wrong magnetic order, or give one to a crystal that really has none."], "values": {"filled_shells": {"Gd 5d": {"electrons_per_atom": 2.0, "centre_eV": null, "lower_mark_eV": null, "upper_mark_eV": -1.0}, "Gd 4f": {"electrons_per_atom": 7.1, "centre_eV": -4.82, "lower_mark_eV": -4.9, "upper_mark_eV": -4.7}, "Cu 3d": {"electrons_per_atom": 9.7, "centre_eV": -1.83, "lower_mark_eV": -3.3, "upper_mark_eV": -0.7}, "Se 4p": {"electrons_per_atom": 4.9, "centre_eV": -2.44, "lower_mark_eV": -4.0, "upper_mark_eV": -0.8}, "S 3p": {"electrons_per_atom": 5.0, "centre_eV": -3.34, "lower_mark_eV": -4.8, "upper_mark_eV": -0.9}}, "shares_within_0.3_eV_of_the_valence_band_top_percent": {"Cu 3d": 37, "Se 4p": 36, "S 3p": 19, "Gd 5d": 2, "Gd 4f": 2, "Sr 4d": 1, "the rest": 2}, "shares_within_0.3_eV_of_the_conduction_band_bottom_percent": {"Gd 5d": 58, "Sr 4d": 22, "Se 4p": 6, "Cu 3d": 4, "Gd 4f": 3, "S 3p": 2, "the rest": 6}, "shares_of_the_highest_filled_state_percent": {"Se 4p": 38, "Cu 3d": 35, "S 3p": 23, "Gd 4f": 2, "the rest": 1}, "shares_of_the_lowest_empty_state_percent": {"Gd 5d": 57, "Sr 4d": 25, "Cu 3d": 6, "Se 4p": 4, "S 3p": 3, "the rest": 6}}, "structure": {"cell": {"a": 4.062, "b": 13.406, "c": 10.414}, "sites": [["Sr", "4c", 0, 0.2616, 0.25], ["Gd", "4a", 0, 0, 0], ["Cu", "4c", 0, 0.5255, 0.25], ["Se", "8f", 0, 0.3577, 0.5685], ["S", "4c", 0, 0.9292, 0.25]], "relaxed_in": "r²SCAN", "starting_structure": "a calculated one from the Open Quantum Materials Database"}, "ground_state": {"method": "r²SCAN", "program": "our DFT code", "energy_above_hull_meV_per_atom": 0, "magnetic_order": "antiferromagnetic"}, "notes_on_the_results": {"notes": ["Part of Gd 5d lies far down, among the s bands, which pull its lower mark down to −11.8 eV, and can pull its centre too, which comes out at −3.72 eV, so neither is given as a value."]}, "run_times": {"this_property": ["Our DFT code, r²SCAN single point with density of states, 2 runs (12 atoms, 147 k-points, 1,176-point k-mesh for the density of states, spin-polarised): 82 s to 3.5 min each on 16 vCPUs.", "Of these, the runs added for the analysis of the shells (methods run: r²SCAN) used 56 vCPU-minutes.", "Of these, the runs added for the analysis of the band edges (methods run: r²SCAN) used 22 vCPU-minutes.", "A calculation may also rest on runs that weren't added for it."]}}